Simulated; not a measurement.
{"formula": "C18H16N2O4", "space_group": "P-1", "property": "electric field gradients and quadrupole couplings", "method": {"name": "r²SCAN+rVV10", "program": "dft", "known_error": "In our tests on 74 crystals, 83 quadrupole couplings of various elements lay typically 10% from the measured ones, and within 25% four times in five, though small ones can be far off."}, "notes": ["The gradients are for atoms at rest. Vzz is the tensor's principal value of largest size. A coupling is the size of eQVzz/h, for the isotope's tabulated quadrupole moment Q (Stone, IAEA, INDC(NDS)-0833, 2021). A site's number counts its element's sites in the structure's order.", "Our tests had no ²H, and no ¹⁴N in a molecule. Where water or a CH₃, NH₃ or NH₄ group turns, a measured coupling is an average, and can be far smaller.", "The remaining notes are on the crystal's structure and ground state.", "In a crystal of molecules, the gap in r²SCAN+rVV10 was typically 35 to 45% narrower than by G₀W₀ in our tests."], "caution": "Some of these results are doubtful; see the notes after them.", "values": {"sites": {"C1": {"Vzz_1e21_V_per_m2": 2.97, "asymmetry": 0.46}, "C2": {"Vzz_1e21_V_per_m2": 3.52, "asymmetry": 0.8}, "C3": {"Vzz_1e21_V_per_m2": 3.54, "asymmetry": 0.23}, "C4": {"Vzz_1e21_V_per_m2": 2.98, "asymmetry": 0.1}, "C5": {"Vzz_1e21_V_per_m2": 2.77, "asymmetry": 0.54}, "C6": {"Vzz_1e21_V_per_m2": 3.07, "asymmetry": 0.75}, "C7": {"Vzz_1e21_V_per_m2": 3.9, "asymmetry": 0.32}, "C8": {"Vzz_1e21_V_per_m2": 2.75, "asymmetry": 0.12}, "C9": {"Vzz_1e21_V_per_m2": 3.2, "asymmetry": 0.67}, "H1": {"Vzz_1e21_V_per_m2": 2.81, "asymmetry": 0.08, "isotope": "2H", "quadrupole_coupling_size_MHz": 0.194, "highest_NQR_line_MHz": 0.15}, "H2": {"Vzz_1e21_V_per_m2": 2.83, "asymmetry": 0.07, "isotope": "2H", "quadrupole_coupling_size_MHz": 0.196, "highest_NQR_line_MHz": 0.15}, "H3": {"Vzz_1e21_V_per_m2": 1.37, "asymmetry": 0.21, "isotope": "2H", "quadrupole_coupling_size_MHz": 0.095, "highest_NQR_line_MHz": 0.076}, "H4": {"Vzz_1e21_V_per_m2": 2.75, "asymmetry": 0.08, "isotope": "2H", "quadrupole_coupling_size_MHz": 0.19, "highest_NQR_line_MHz": 0.146}, "H5": {"Vzz_1e21_V_per_m2": 2.7, "asymmetry": 0.02, "isotope": "2H", "quadrupole_coupling_size_MHz": 0.187, "highest_NQR_line_MHz": 0.141}, "H6": {"Vzz_1e21_V_per_m2": 2.74, "asymmetry": 0.06, "isotope": "2H", "quadrupole_coupling_size_MHz": 0.189, "highest_NQR_line_MHz": 0.145}, "H7": {"Vzz_1e21_V_per_m2": 2.89, "asymmetry": 0.07, "isotope": "2H", "quadrupole_coupling_size_MHz": 0.2, "highest_NQR_line_MHz": 0.153}, "H8": {"Vzz_1e21_V_per_m2": 2.84, "asymmetry": 0.06, "isotope": "2H", "quadrupole_coupling_size_MHz": 0.197, "highest_NQR_line_MHz": 0.15}, "O1": {"Vzz_1e21_V_per_m2": 11.7, "asymmetry": 0.06, "isotope": "17O", "quadrupole_coupling_size_MHz": 7.25, "highest_NQR_line_MHz": 2.17}, "O2": {"Vzz_1e21_V_per_m2": -14.1, "asymmetry": 0.19, "isotope": "17O", "quadrupole_coupling_size_MHz": 8.75, "highest_NQR_line_MHz": 2.61}, "N": {"Vzz_1e21_V_per_m2": -7.67, "asymmetry": 0.18, "Vzz_axis": "at 59° to its shortest bond (to C)", "isotope": "14N", "quadrupole_coupling_size_MHz": 3.79, "highest_NQR_line_MHz": 3.01}}}, "structure": {"cell": {"a": 5.744, "b": 7.745, "c": 8.675, "alpha": 81.66, "beta": 76.45, "gamma": 78.28}, "sites": [["C", "2i", 0.0209, 0.4375, 0.4496], ["C", "2i", 0.0688, 0.1416, 0.7716], ["C", "2i", 0.2346, 0.4034, 0.3227], ["C", "2i", 0.2441, 0.279, 0.2183], ["C", "2i", 0.3206, 0.0964, 0.6809], ["C", "2i", 0.363, 0.5619, 0.8203], ["C", "2i", 0.3768, 0.0207, 0.5438], ["C", "2i", 0.4381, 0.4856, 0.2995], ["C", "2i", 0.4505, 0.2406, 0.1007], ["H", "2i", 0.1104, 0.6493, 0.5379], ["H", "2i", 0.095, 0.2084, 0.2311], ["H", "2i", 0.1184, 0.7434, 0.0362], ["H", "2i", 0.204, 0.4995, 0.8412], ["H", "2i", 0.2332, 0.99, 0.4951], ["H", "2i", 0.4636, 0.127, 0.7295], ["H", "2i", 0.4433, 0.5852, 0.3737], ["H", "2i", 0.4615, 0.1455, 0.018], ["O", "2i", 0.06, 0.2215, 0.898], ["O", "2i", 0.1106, 0.8903, 0.2653], ["N", "2i", 0.355, 0.6833, 0.9178]], "relaxed_in": "r²SCAN+rVV10", "starting_structure": "a measured one from the Crystallography Open Database"}, "ground_state": {"method": "r²SCAN+rVV10", "program": "dft", "energy_above_hull_meV_per_atom": 213, "magnetic_order": "none"}, "notes_on_the_results": {"notes": ["By Löwdin's projections, N's p orbital along the axis of Vzz holds 1.53 electrons, and the two across it 1.18 each on average. These counts move charge from anions to cations, so they compare only between sites with like neighbours, and to about 0.03 electron. In our tests such counts followed large changes of a gradient, but not always those of about 10%.", "Where the asymmetry is near 1, Vzz's sign and axis say little.", "The remaining notes are on the crystal's structure and ground state.", "Its volume ends 8% smaller than in the measured structure from which it began. The calculation leaves out thermal and zero-point expansion."]}, "run_times": {"this_property": ["r²SCAN+rVV10 single point with electric field gradients (40 atoms, 120 k-points): 16 s on 16 vCPUs (AMD EPYC).", "r²SCAN+rVV10 single point (40 atoms, 120 k-points): 24 s on 16 vCPUs (AMD EPYC).", "Together these used 11 vCPU-minutes."]}}